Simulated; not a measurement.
{"formula": "RbPtNpS3", "space_group": "Cmcm", "property": "band gap", "method": {"name": "HSE06, without phonons or spin–orbit coupling", "program": "dft", "known_error": "In our tests HSE06 left no gap in two magnets that are measured to have one of about 1 eV or more."}, "notes": ["The calculation keeps the crystal's symmetry, so it could miss a gap that needs orbitals or charges to order, or atoms to pair.", "Spin–orbit coupling, which is left out, can open a gap in a partly filled 4d or 5d shell.", "The remaining notes are on the crystal's structure and ground state.", "A partly filled 5f shell has several states in r²SCAN, and a calculation can end in one that is up to 0.1 eV per atom above the lowest, with another gap and another ranking of the magnetic orders.", "The ground state's moments on neptunium are the spins alone, without the orbital moments that spin–orbit coupling brings. The real moments on neptunium, and their order, may be quite different, or they may vanish.", "r²SCAN puts the filled 5f levels of neptunium too high and the empty ones too low, which can close a gap.", "r²SCAN+rVV10 can give a metal moments that are too large, or that the real one lacks, and can choose the wrong order."], "caution": "The crystal's structure or ground state is in some doubt; see the notes after the results.", "values": {"band_gap_eV": 0.0}, "structure": {"cell": {"a": 3.817, "b": 14.779, "c": 10.291}, "sites": [["Rb", "4c", 0, 0.2565, 0.25], ["Pt", "4c", 0, 0.5334, 0.25], ["Np", "4a", 0, 0, 0], ["S", "4c", 0, 0.9396, 0.25], ["S", "8f", 0, 0.3739, 0.5535]], "relaxed_in": "r²SCAN+rVV10", "starting_structure": "a calculated one from the Alexandria database"}, "ground_state": {"method": "r²SCAN+rVV10", "program": "dft", "energy_above_hull_meV_per_atom": 92, "band_gap_eV": 0.0, "band_gap_with_spin_orbit_eV": 0.0, "magnetic_order": "antiferromagnetic", "kind_of_order_is_decided_in_this_method": false}, "notes_on_the_results": {"notes": ["The remaining notes are on the crystal's structure and ground state.", "The magnetic order is undecided, since the lowest states are too close to rank with confidence.", "Spin–orbit coupling takes the ground state's density of states at the Fermi level from 0.28 to 0.39 per eV per atom."]}, "run_times": {"this_property": ["HSE06 single point with band energies, 2 runs (24 atoms, 24 k-points, bands at 6 k-points, spin-polarised): 16 to 24 min each on 32 vCPUs.", "PBEsol+U single point, 3 runs (24 atoms, 6 k-points, spin-polarised): 36 s to 2.7 min each on 4 vCPUs, summing to 3.9 min.", "PBEsol+U search for the lowest filling of the orbitals (24 atoms, 6 k-points, spin-polarised, light settings): 2.5 min on 4 vCPUs (Intel Xeon).", "Together these used 22 vCPU-hours."]}}